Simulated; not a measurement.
{"formula": "Ca2Mn2C2N", "space_group": "C2/m", "property": "electric field gradients and quadrupole couplings", "method": {"name": "r²SCAN", "program": "dft", "known_error": "In our tests on 74 crystals, none a known magnet or with a U, 83 quadrupole couplings lay typically 10% from the measured ones, but small ones can be far off, and in four salts with nearly degenerate d orbitals Fe's Mössbauer splittings were mostly 1.6 to 3 times too large."}, "notes": ["The gradients are for atoms at rest. Vzz is the tensor's principal value of largest size. A coupling is the size of eQVzz/h, for the isotope's tabulated quadrupole moment Q (Stone, IAEA, INDC(NDS)-0833, 2021).", "The gradients are those of the magnetic state, whose order, uneven filling of the orbitals or slight distortion can give a site a gradient or an asymmetry that the structure's symmetry forbids. Where it makes a site's atoms differ, the largest is given. An NQR line leaves out the hyperfine field of that order, which would split it.", "The remaining notes are on the crystal's structure and ground state.", "r²SCAN can give a metal moments that are too large, or that the real one lacks, and can choose the wrong order."], "caution": "Some of these results are doubtful; see the notes after them.", "structure": {"cell": {"a": 10.222, "b": 3.439, "c": 5.63, "beta": 106.9}, "sites": [["Ca", "4i", 0.4009, 0, 0.696], ["Mn", "4i", 0.1573, 0, 0.9047], ["C", "4i", 0.3091, 0, 0.2175], ["N", "2a", 0, 0, 0]], "relaxed_in": "r²SCAN", "starting_structure": "a calculated one, made by putting other elements into a structure from the Materials Project or the Crystallography Open Database and relaxing it with the learned potential PET-OMat"}, "values": {"sites": {"Ca": {"Vzz_1e21_V_per_m2": -2.97, "asymmetry": 0.44, "isotope": "43Ca", "quadrupole_coupling_size_MHz": 2.93, "highest_NQR_line_MHz": 0.615}, "Mn": {"Vzz_1e21_V_per_m2": 3.36, "asymmetry": 0.18, "Vzz_axis": "at 43° to its shortest bond (to N)", "isotope": "55Mn", "quadrupole_coupling_size_MHz": 26.8, "highest_NQR_line_MHz": 7.99}, "C": {"Vzz_1e21_V_per_m2": -1.14, "asymmetry": 0.85}, "N": {"Vzz_1e21_V_per_m2": -0.99, "asymmetry": 0.7, "isotope": "14N", "quadrupole_coupling_size_MHz": 0.491, "highest_NQR_line_MHz": 0.454}}}, "ground_state": {"method": "r²SCAN", "program": "dft", "energy_above_hull_meV_per_atom": 68, "magnetic_order": "antiferromagnetic"}, "notes_on_the_results": {"notes": ["By Löwdin's projections, Mn's d orbitals hold 5.66 electrons, and dxy + dx²−y² − (dxz + dyz)/2 − dz² is +0.07, with z along the axis of Vzz. These counts move charge from anions to cations, so they compare only between sites with like neighbours, and to about 0.03 electron. A positive imbalance makes Vzz more positive, but uneven p orbitals, which aren't counted, often outweigh it.", "At Ca, C and N, a coarser mesh of k-points may change the gradient by up to a quarter, or by 0.04 × 10²¹ V/m² where it is small.", "Where the asymmetry is near 1, Vzz's sign and axis say little."]}, "run_times": {"this_property": ["r²SCAN single point with electric field gradients, 2 runs (14 atoms, spin-polarised): 42 s (448 k-points) and 89 s (990 k-points) on 16 vCPUs (AMD EPYC).", "r²SCAN single point (14 atoms, 448 k-points, spin-polarised): 49 s on 16 vCPUs (AMD EPYC).", "Together these used 48 vCPU-minutes."]}}